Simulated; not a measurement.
{"formula": "LaPd4Au", "space_group": "F-43m", "property": "relaxed structure and formation energy", "method": {"name": "r²SCAN", "program": "dft", "known_error": "On alloys and other crystals with few anions or none in our tests, it missed measured formation enthalpies by 0.05 eV per atom and volumes by 1.5% on average. Its competing phases and elements may have used any of our builds. Put on one zero, their energies agreed within 0.13 meV per atom in nine of ten, but about one magnetic run in fifty ended in another state."}, "notes": ["A learned potential took the relaxation's first steps, and DFT finished it. No distortion of lower symmetry was looked for, except any that an order of spins or orbitals brings, so the crystal may be unstable against one.", "The values with spin–orbit coupling rest on a further run, with no atom moved. All the others leave it out.", "The hull is built from a list of measured and predicted phases of these elements, in the same method. Most of those were relaxed by a learned potential and then loosely by DFT, which in a few left the potential's cell as it was.", "In our tests the cohesive energies of 22 transition metals missed by 0.4 eV per atom on average, and a compound carries its elements' errors in proportion.", "The states at the Fermi level are averaged over about 0.1 eV.", "The formation energy is relative to double hcp La, fcc Pd (ferromagnetic in r²SCAN, unlike the real metal; the moments lower that metal by about 10 meV per Pd atom) and fcc Au."], "values": {"formation_energy_eV_per_atom": -0.617, "energy_above_hull_meV_per_atom": 28, "cohesive_energy_eV_per_atom": 4.58, "band_gap_eV": 0.0, "states_at_fermi_level_per_eV_per_atom": 0.53, "unenhanced_sommerfeld_coefficient_mJ_per_K2_per_mol_of_atoms": 1.26, "density_g_per_cm3": 11.52, "volume_Å3_per_atom": 18.3, "magnetic_order": "none", "formation_energy_with_spin_orbit_eV_per_atom": -0.609, "band_gap_with_spin_orbit_eV": 0.0, "states_at_fermi_level_with_spin_orbit_per_eV_per_atom": 0.55, "dimensions_of_bonding": 3, "is_polar": false, "nearest_neighbours_Å": {"Pd–Pd": 2.67, "La–Pd": 3.15, "Pd–Au": 3.15}, "neighbours": {"La": "12 Pd at 3.15 Å and 4 Au at 3.29 Å", "Pd": "6 Pd (3 at 2.67 and 3 at 2.70 Å), 3 Au at 3.15 Å and 3 La at 3.15 Å [icosahedron]", "Au": "12 Pd at 3.15 Å and 4 La at 3.29 Å"}, "lowest_mixture_of_other_formulas": [{"formula": "La2Pd7Au3", "space_group": "Pmm2", "share_of_atoms": 0.667, "formation_energy_eV_per_atom": -0.656, "structure_is_from": "our own calculations"}, {"formula": "LaPd5", "space_group": "P6/mmm", "share_of_atoms": 0.333, "formation_energy_eV_per_atom": -0.594, "structure_is_from": "the Materials Project"}], "energy_above_that_mixture_meV_per_atom": 19}, "structure": {"cell": {"a": 7.601}, "sites": [["La", "4a", 0, 0, 0], ["Pd", "16e", 0.6244, 0.6244, 0.6244], ["Au", "4c", 0.25, 0.25, 0.25]], "relaxed_in": "r²SCAN", "before_relaxation": {"source": "a calculated one from the Open Quantum Materials Database", "space_group": "F-43m", "cell": {"a": 7.642}, "sites": [["La", "4a", 0, 0, 0], ["Pd", "16e", 0.6246, 0.6246, 0.6246], ["Au", "4c", 0.25, 0.25, 0.25]]}}, "notes_on_the_results": {"notes": ["The crystal lies 28 meV per atom above another structure of this formula, one built by analogy with a form of LaNi₄Pt, in space group Cmmm. That structure has a formation energy of −0.644 eV per atom and 19.0 Å³ per atom, and is listed with 6 atoms in its primitive cell. On its own mesh of k-points, that structure's gap is zero in r²SCAN.", "The relaxed crystal is itself among the listed phases, one from OQMD.", "No lower state came from starting with parallel spins."]}, "run_times": {"relaxation_and_ground_state": ["The learned potential PET-MAD, first guess at the structure, which DFT may not use (6 atoms): 12 s on 4 vCPUs (Intel Xeon).", "r²SCAN single point, 5 runs (6 atoms): from 5 s (7×7×7 k-mesh, light settings) to 12 s (7×7×7 k-mesh, spin-polarised, light settings) on 4 vCPUs, summing to 43 s.", "r²SCAN relaxation (6 atoms, 7×7×7 k-mesh, 5 steps): 11 s on 4 vCPUs (Intel Xeon).", "r²SCAN single point with band energies (6 atoms, 432 k-points, bands at 72 k-points): 24 s on 4 vCPUs (Intel Xeon).", "r²SCAN single point with density of states (6 atoms, 6×6×6 k-mesh, 12×12×12 k-mesh for the density of states): 23 s on 4 vCPUs (Intel Xeon).", "r²SCAN+SOC single point with density of states (6 atoms, 6×6×6 k-mesh, 12×12×12 k-mesh for the density of states): 21 s on 16 vCPUs (Intel Xeon).", "Together these used 13 vCPU-minutes."]}}